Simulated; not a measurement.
{"formula": "BaRhIn4", "space_group": "Cmcm", "property": "plasma frequency and Fermi velocity", "method": {"name": "r²SCAN", "program": "The DFT code and BoltzTraP2 26.3.1", "known_error": "In our tests on 28 metals, its plasma frequencies missed the measured ones by 13% in the median and were mostly too high, most of all in the magnets Fe and FeSn, at 1.7 and 2.6 times the measured."}, "notes": ["BoltzTraP2 interpolated the bands from 318 irreducible k-points. The sums over the Fermi surface are at 300 K, without spin–orbit coupling. The plasma frequency is Drude's, unscreened. All electrons are taken to have one mean free path λ, which isn't calculated. Correlations that make electrons heavier are left out."], "structure": {"cell": {"a": 4.614, "b": 17.93, "c": 7.467}, "sites": [["Ba", "4c", 0, 0.3814, 0.25], ["Rh", "4c", 0, 0.7244, 0.25], ["In", "4a", 0, 0, 0], ["In", "4c", 0, 0.5772, 0.25], ["In", "8f", 0, 0.1918, 0.0526]], "relaxed_in": "r²SCAN", "starting_structure": "a calculated one from the Alexandria database"}, "values": {"plasma_frequency_eV": 3.85, "rms_fermi_velocity_1e5_m_per_s": 5.6, "resistivity_times_mean_free_path_1e-16_ohm_m2": 19.9, "lowest_plasma_frequency_eV": 3.08, "highest_plasma_frequency_eV": 4.92, "resistivity_times_mean_free_path_along_best_axis_1e-16_ohm_m2": 12.2, "resistivity_times_mean_free_path_along_worst_axis_1e-16_ohm_m2": 30.0}, "ground_state": {"method": "r²SCAN", "program": "dft", "energy_above_hull_meV_per_atom": 50, "magnetic_order": "none"}, "notes_on_the_results": {"notes": ["The plasma frequency is 4.92 eV along a, 3.28 along c and 3.08 along b, with a root mean square of 3.85. On their own k-mesh, these sums have 0.47 states per eV and atom at the Fermi level.", "The resistivity times λ is 12.2 × 10⁻¹⁶ Ω m² along a, 27.9 along c and 30.0 along b, with a harmonic mean of 19.9.", "The remaining notes are on the crystal's structure and ground state.", "Another structure of this formula, one built by analogy with a form of BaIrIn₄, in space group Pmma, lies 32 meV per atom below the crystal."]}, "run_times": {"this_property": ["r²SCAN single point with band energies, 5 runs (12 atoms, 162 k-points): from 15 s (bands at 136 k-points) to 49 s (bands at 320 k-points) on 16 vCPUs, summing to 2.1 min.", "BoltzTraP2, band interpolation and Boltzmann transport, 3 runs (12 atoms, 8 bands): from 4 s (51 irreducible k-points) to 5 s (318 irreducible k-points) on 4 vCPUs (Intel Xeon), summing to 13 s.", "Together these used 34 vCPU-minutes."]}}